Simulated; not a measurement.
{"formula": "Y2Cd3Pb3", "space_group": "Pmmm", "property": "optical response and colour of a metal", "method": {"name": "r²SCAN", "program": "dft", "known_error": "In our tests on 21 metals, its reflectance near 633 nm missed the measured one by 4 percentage points in the median, but by 19 to 28 in copper, TiN and AuAl₂, and in an earlier test by 38 in VN."}, "notes": ["The spectrum is that of independent particles, without local fields or spin–orbit coupling. The free electrons' damping isn't calculated, but taken as 0.1 eV. The transitions between bands are smeared by 0.1 eV, and their lifetimes, which would smooth peaks and dips, are left out.", "A reflectance is a flat surface's at normal incidence, and the colour is that of its mirror reflection in daylight. They and ε are means over polarisations. The film is free-standing and has that mean ε, and the sunlight is AM1.5G. The sphere is far smaller than the wavelength, and a value for a range is a mean over photon energy.", "The lowest plasmon is taken as the first energy at which ε₁ rises through zero with an ε₂ under 2, or under 5 if that zero is sharp. The strongest peak of energy loss can lie far higher. Over 8 eV ε₁ often grazes zero, so the plasmon can be many eV wide, and another zero could have counted. Its energy hasn't been tested against measurement."], "structure": {"cell": {"a": 4.604, "b": 4.948, "c": 9.02}, "sites": [["Y", "2q", 0, 0, 0.2507], ["Cd", "1e", 0, 0.5, 0], ["Cd", "2t", 0.5, 0.5, 0.2364], ["Pb", "1b", 0.5, 0, 0], ["Pb", "1d", 0.5, 0, 0.5], ["Pb", "1g", 0, 0.5, 0.5]], "relaxed_in": "r²SCAN", "starting_structure": "a calculated one from the Alexandria database"}, "values": {"unscreened_plasma_energy_of_free_electrons_eV": 5.38, "least_unscreened_plasma_energy_over_polarisations_eV": 5.31, "polarisation_of_plasmon_and_onset": "none, as they are those of the mean ε", "lowest_plasmon_eV": 12.12, "interband_onset_eV": null, "reflectance_percent": {"450 nm": 63, "550 nm": 67, "633 nm": 69, "650 nm": 70}, "permittivity_at_633_nm": {"ε1": -13, "ε2": 18}, "interband_ε2": {"0.5 eV": 110, "0.75 eV": 64, "1 eV": 40, "1.25 eV": 33, "1.5 eV": 25, "2 eV": 18, "3 eV": 10, "5 eV": 6.3}, "plasmonic_quality_−ε1/ε2_at_633_nm": 0.71, "colour_CIELAB": {"L*": 86, "a*": -1, "b*": 3, "C*": 3}, "sunlight_absorbed_by_an_opaque_piece_percent": 28, "daylight_through_a_10_nm_film_percent": 23, "width_of_hyperbolic_range_eV": 0.0, "absorption_of_a_small_sphere_in_water_um2_per_um3": {"400 to 700 nm": 16, "700 to 1350 nm": 3.4}, "mean_interband_ε2_from_800_to_2500_nm": 48}, "ground_state": {"method": "r²SCAN", "program": "dft", "energy_above_hull_meV_per_atom": 8, "magnetic_order": "none"}, "notes_on_the_results": {"notes": ["The free electrons' plasma energy is 5.38 eV (5.3 along a, 5.5 along b and 5.3 along c). With the transitions between bands, the lowest plasmon lies at 12.12 eV, where the mean ε₁ rises through zero and ε₂, with the free electrons' part, is 0.63.", "The mean ε₂ of the transitions between bands is already over 1 at 0.3 eV, the lowest energy that is looked at, so no onset is given. A clear window, in which it stays under 1 just above the plasmon, is looked for only where the plasmon lies under 5 eV.", "At 633 nm, depending on the polarisation, it reflects 69% along a, 73% along b and 64% along c, a contrast of 9 points.", "The absorption of a small sphere of it in water has no strong, clear peak between 0.5 and 5 eV, but rises to 84 μm² per μm³ by 5 eV. The sphere's plasmon needs ε₁ near −3.5 and a small ε₂."]}, "run_times": {"this_property": ["r²SCAN single point with independent-particle optics (8 atoms, 294 k-points, 147-point k-mesh for the optics, 131 bands, k·p interpolation between the k-points): 93 s on 4 vCPUs (Intel Xeon)."]}}